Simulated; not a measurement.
{"formula": "Na2S2O6·2H2O", "space_group": "Pnma", "property": "surface energy and band edges", "of": {"face": "(0 1 1)", "termination": "O, with O at 0.31 Å and Na at 0.45 Å beneath it as cut"}, "method": {"name": "r²SCAN on a slab, with HSE06 for the band edges that are marked so", "program": "dft", "known_error": "In our tests on ten faces, ionisation energies were on average 0.4 eV off in HSE06 and 0.8 in r²SCAN, and up to 1.1 and 1.7 too low (MgO), and seven faces' affinities 0.3 and 0.4 eV off on average, and up to 0.9 and 1.2; the surface energy is untested."}, "notes": ["The band edges are the crystal's own, and leave out the face's states in the gap.", "The cut breaks 12.4 Na–O (2.36 to 2.44 Å) bonds per nm², for the two new faces together.", "The slab is bare and stoichiometric. A learned potential (PET-OMat) chose its cut and starting positions, from which r²SCAN relaxed it, with its middle held. A reconstruction may have been missed.", "The remaining notes are on the crystal's structure and ground state.", "The gap in r²SCAN is typically 20 to 30% too narrow, by our tests."], "caution": "Some of these results are doubtful; see the notes after them.", "values": {"surface_energy_J_per_m2": 0.3, "ionisation_energy_eV": 7.65, "electron_affinity_eV": 1.36, "ionisation_energy_hse06_eV": 8.37, "electron_affinity_hse06_eV": 1.03, "gap_at_face_eV": 5.93, "filled_surface_states_above_valence_top_eV": 0.36, "tensile_surface_stress_averaged_over_directions_N_per_m": 0.3, "outer_atoms_move_out_from_slab_middle_A": {"O": -0.14}}, "structure": {"cell": {"a": 6.433, "b": 10.688, "c": 10.516}, "sites": [["Na", "8d", 0.0664, 0.0608, 0.1528], ["H", "8d", 0.184, 0.5671, 0.3914], ["H", "8d", 0.2139, 0.1232, 0.7713], ["S", "4c", 0.2499, 0.25, 0.5437], ["S", "4c", 0.4935, 0.25, 0.0907], ["O", "4c", 0.0867, 0.25, 0.2825], ["O", "4c", 0.1421, 0.25, 0.6666], ["O", "8d", 0.1188, 0.635, 0.561], ["O", "8d", 0.1343, 0.6353, 0.0194], ["O", "8d", 0.2516, 0.0443, 0.8113]], "relaxed_in": "r²SCAN", "starting_structure": "a calculated one from the Materials Project", "slab": {"atoms": 192, "thickness_A": 22.5, "surface_cell": {"a": 6.43, "b": 14.99, "gamma": 90.0}}}, "ground_state": {"method": "r²SCAN", "program": "dft", "energy_above_hull_meV_per_atom": 29, "magnetic_order": "none"}, "notes_on_the_results": {"notes": ["The gap is wider than any in our tests, so the band edges may be off by more than in those.", "Another cut of this face gives 0.2 J/m².", "The remaining notes are on the crystal's structure and ground state.", "Learned potentials relaxed some other structures of this formula and put them higher, and DFT didn't calculate them, so one may still be lower."]}, "run_times": {"this_property": ["The learned potential PET-OMat, first guess at the structure, which DFT may not use (64 atoms): 61 s on 4 vCPUs (AMD EPYC).", "The learned potential PET-OMat, screening and relaxations of candidate slabs, 4 runs: from 6.2 min (at most 128 atoms, 1 face) to 26 min (at most 200 atoms, 6 faces) on 16 vCPUs, summing to 51 min.", "r²SCAN relaxation in a fixed cell, 8 runs (6 k-points, cell with vacuum): from 23 s (64 atoms, 7 steps) to 1.9 min (128 atoms, 8 steps) on 16 vCPUs, summing to 7.3 min.", "r²SCAN single point, 14 runs: from 9 s (64 atoms, 24 k-points) to 1.8 min (128 atoms, 8 k-points, cell with vacuum) on 16 vCPUs, summing to 7.1 min.", "r²SCAN single point (64 atoms, 4 k-points, cell with vacuum): 77 s on 4 vCPUs (Intel Xeon).", "r²SCAN single point with band energies, 4 runs (8 k-points, bands at 14 k-points, cell with vacuum): from 62 s (128 atoms) to 4.5 min (192 atoms) on 16 vCPUs, summing to 9.3 min.", "r²SCAN single point with band energies, 2 runs (64 atoms, 12 k-points, bands at 1 k-point): 47 to 59 s each on 4 vCPUs (Intel Xeon).", "HSE06 single point with band energies (64 atoms, 12 k-points, bands at 1 k-point): 43 s on 32 vCPUs (Intel Xeon).", "HSE06 single point, 4 runs (cell with vacuum): from 61 s to 2.3 min (both of those: 128 atoms, 2 k-points) on 16 vCPUs, summing to 7.2 min.", "Together these used 22 vCPU-hours.", "These runs were for 4 cuts of its faces together."]}}